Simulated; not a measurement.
{"material": "AlN with Li on 16.7% of the cation sites and P on 16.7% of the cation sites, stress-free", "wanted": "its permittivity, stiffness and piezoelectric constants", "series": ["AlN with 8 Li on cation sites and 8 X on cation sites, in a cell of 48 formula units, stress-free: the element X changes", "AlN with n Li on cation sites and n P on cation sites, in a cell of 48 formula units, stress-free: the number n changes"], "method": "Plane-wave PAW DFT in our DFT code, at 0 K, in a neutral periodic cell of 48 formula units, Al32Li8P8N48, with a smooth cutoff centred at 570 eV (510 in HSE06). Structures were searched with the learned potential PET-MAD, and relaxed on the forces of r²SCAN+rVV10. The cations are in one fixed quasi-random arrangement. The cell's a and c are relaxed, and it keeps its hexagonal shape. Values in r²SCAN, PBEsol, LDA and HSE06 are each relaxed again in that functional, on its own lattice. Gaps are between the last filled and the first empty level on four k-points that include Γ, after a search for lower electronic states. Optical permittivities and Born charges are by perturbation theory, on k-points that our DFT code refines. The ions' harmonic response, the stiffness and the Berry phases are by finite differences on the k-point (¼, ¼, ¼), and in HSE06 on those four points.", "definitions": "Permittivities are relative and at fixed strain, stiffnesses are at fixed field, and piezoelectric constants are the proper ones. All are those of one domain, with no part from moving walls, hopping defects or a change of phase. Axis 3 is c, from a cation to the anion that it bonds along c, and the tensors are averaged about it. d33f = e33/C33 and e31f = e31 − e33·C13/C33 are a clamped film's, kt² = e33²/(e33² + ε₀·ε33·C33), and the sound speed is the longitudinal one at open circuit. The effective polar frequency is that at which one vibration with all the Born charges' strength would give the ions' part of the permittivity. The shifts are means along axis 3, for a field or a strain along it, and linearity is tested only there. Coordinations are Hoppe's effective ones.", "known_errors": ["Mean errors of r²SCAN+rVV10 against measurements at room temperature, with marks that were set beforehand: undoped wurtzites' stiffness, 5% on 15 values (mark 10%); undoped wurtzites' piezoelectric constants, 17% on 6 values (mark 20%); undoped wurtzites' static permittivity, 8% on 5 values (mark 15%); AlScN's stiffness, 5% on 14 values (mark 10%) and 8% on 6 changes with doping (mark 50%); AlScN's piezoelectric constants e, 10% on 11 values (mark 20%) and 22% on 2 changes with doping (mark 50%); AlScN's piezoelectric constants d, 13% on 7 values (mark 30%); d33 in wurtzite alloys other than AlScN, 57% on 4 values (mark 30%), which misses; their gain in d33, 37% on 6 changes with doping (mark 50%); AlN alloys' coupling, 36% on 7 values (mark 30%) and 65% on 2 changes with doping (mark 50%), which misses; AlN alloys' sound speed, 6% on 5 values (mark 7%) and 20% on 3 changes with doping (mark 50%); AlN alloys' static permittivity, 19% on 8 values (mark 20%); wurtzites' optical permittivity, 12% on 11 values (mark 10%) and 37% on 5 changes with doping (mark 50%), which misses.", "For AlN and its alloys alone, the sizes were off by these amounts: static permittivity −35 to +15% (9 values); constants e −13 to +24% (14 values); constants d −22 to +28% (9 values); coupling −4 to +94% (7 values); stiffness −16 to +14% (19 values); optical permittivity −6 to −3% (3 values).", "Most alloys' measured values are films' or resonators', and laboratories differ by up to about half, so that error may not all be the method's. Strained films, GaN's piezoelectric constants and hosts other than AlN, GaN and ZnO weren't checked against measurements.", "Against denser k-meshes, in three alloys, the semilocal permittivities, stiffnesses and e33 moved by 0.2% at most, and the shears' e by under 2%.", "In 8 polar cells VASP, along our DFT code's patterns of shifts, differed on average by 12.6% in the ions' part of ε33, 1.2% in e33 and 0.3% in C33.", "In 12 nitride alloys, the standard deviation between two or three quasi-random arrangements was 0 to 8% in e33, 1 to 12% in d33f and 0 to 5% in ε33."], "doubts": ["Some of these results are doubtful; see the notes after them."], "phases": {"wurtzite": {"static_permittivity_33": {"r²SCAN+rVV10": 11.63, "r²SCAN": 11.39, "LDA": 12.58, "HSE06": 11.48}, "static_permittivity_11": {"r²SCAN+rVV10": 10.76, "r²SCAN": 10.5, "LDA": 11.28, "HSE06": 10.5}, "optical_permittivity_33": {"r²SCAN+rVV10": 4.69, "r²SCAN": 4.66, "LDA": 5.14, "HSE06": 4.48}, "optical_permittivity_11": {"r²SCAN+rVV10": 4.5, "r²SCAN": 4.47, "LDA": 4.9, "HSE06": 4.31}, "e33_C_per_m2": {"r²SCAN+rVV10": 1.69, "r²SCAN": 1.52, "LDA": 2.02, "HSE06": 1.63}, "e31_C_per_m2": {"r²SCAN+rVV10": -0.21, "r²SCAN": -0.25, "LDA": -0.34, "HSE06": -0.24}, "e15_C_per_m2": {"r²SCAN+rVV10": -0.15, "r²SCAN": -0.17, "LDA": -0.18, "HSE06": -0.19}, "d33_pm_per_V": {"r²SCAN+rVV10": 8.1, "r²SCAN": 7.2, "LDA": 11.6, "HSE06": 8.1}, "d31_pm_per_V": {"r²SCAN+rVV10": -2.3, "r²SCAN": -2.2, "LDA": -3.6, "HSE06": -2.4}, "d15_pm_per_V": {"r²SCAN+rVV10": -1.5, "r²SCAN": -1.7, "LDA": -2.0, "HSE06": -1.9}, "d33f_pm_per_V": {"r²SCAN+rVV10": 6.51, "r²SCAN": 5.79, "LDA": 8.65, "HSE06": 6.42}, "e31f_C_per_m2": {"r²SCAN+rVV10": -0.79, "r²SCAN": -0.75, "LDA": -1.17, "HSE06": -0.81}, "thickness_coupling_kt2_percent": {"r²SCAN+rVV10": 9.7, "r²SCAN": 8.0, "LDA": 13.6, "HSE06": 9.4}, "C33_GPa": {"r²SCAN+rVV10": 260, "r²SCAN": 262, "LDA": 234, "HSE06": 255}, "C11_GPa": {"r²SCAN+rVV10": 303, "r²SCAN": 303, "LDA": 296, "HSE06": 302}, "C12_GPa": {"r²SCAN+rVV10": 98, "r²SCAN": 97, "LDA": 105, "HSE06": 97}, "C13_GPa": {"r²SCAN+rVV10": 89, "r²SCAN": 87, "LDA": 96, "HSE06": 89}, "C44_GPa": {"r²SCAN+rVV10": 96, "r²SCAN": 97, "LDA": 90, "HSE06": 97}, "sound_speed_along_c_km_per_s": {"r²SCAN+rVV10": 9.59, "r²SCAN": 9.58, "LDA": 9.22, "HSE06": 9.48}, "gap_eV": {"r²SCAN+rVV10": 0.62, "r²SCAN": 0.62, "PBEsol": 0.27, "LDA": 0.34, "HSE06": 1.55}, "lattice_constants_A": {"r²SCAN+rVV10": [3.092, 4.92], "r²SCAN": [3.097, 4.933], "PBEsol": [3.1, 4.925], "LDA": [3.074, 4.879], "HSE06": [3.094, 4.917]}, "no_value": {"PBEsol": "Its gap is under 0.3 eV, so no response was calculated."}, "what_explains_them_in_r²SCAN+rVV10": {"c_over_a": 1.591, "mean_u": 0.3807, "least_and_most_buckling_of_a_column_A": [0.43, 0.75], "volume_per_cation_site_A3": 20.37, "density_g_per_cm3": 3.124, "by_element": {"Al": {"coordination": 3.6, "bond_A": 1.865, "bader_charge_e": 2.5, "born_charge_11_33_e": [2.62, 2.77], "shift_against_N_pm_per_MV_per_cm": 0.31, "shift_against_N_pm_per_percent_of_strain": 1.04}, "Li": {"coordination": 3.5, "bond_A": 1.97, "bader_charge_e": 0.87, "born_charge_11_33_e": [0.92, 0.99], "shift_against_N_pm_per_MV_per_cm": 0.3, "shift_against_N_pm_per_percent_of_strain": 0.94}, "P": {"coordination": 3.6, "bond_A": 1.658, "bader_charge_e": 3.45, "born_charge_11_33_e": [3.52, 3.49], "shift_against_N_pm_per_MV_per_cm": 0.21, "shift_against_N_pm_per_percent_of_strain": 0.55}, "N": {"coordination": 3.2, "bond_A": 1.804, "bader_charge_e": -2.38, "born_charge_11_33_e": [-2.49, -2.59]}}, "largest_shear_stress_that_the_held_shape_leaves_GPa": 2.1, "effective_polar_frequency_11_33_per_cm": [527, 520], "ions'_part_of_the_permittivity_33": {"linear": 6.93, "between fields of ±1 MV/cm": 6.94}, "with_the_ions_clamped": {"e33_C_per_m2": -0.39, "C33_GPa": 472}, "ions'_part_of_e33_C_per_m2": {"linear": 2.08, "between strains of ±0.5%": 2.09}}}}, "changes": {"from": "AlN, stress-free", "the wurtzite phase's static permittivity along c": {"r²SCAN+rVV10": 2.48, "r²SCAN": 2.22, "LDA": 3.05, "HSE06": 2.33, "methods_agree_on_the_sign": "yes"}, "the wurtzite phase's e33, in C/m²": {"r²SCAN+rVV10": 0.18, "r²SCAN": 0.06, "LDA": 0.38, "HSE06": 0.1, "methods_agree_on_the_sign": "yes"}, "the wurtzite phase's d33 with its plane clamped, in pm/V": {"r²SCAN+rVV10": 2.59, "r²SCAN": 1.98, "LDA": 4.22, "HSE06": 2.4, "methods_agree_on_the_sign": "yes"}, "the wurtzite phase's thickness coupling kt², in %": {"r²SCAN+rVV10": 2.9, "r²SCAN": 1.6, "LDA": 5.7, "HSE06": 2.3, "methods_agree_on_the_sign": "yes"}, "the wurtzite phase's C33, in GPa": {"r²SCAN+rVV10": -124, "r²SCAN": -122, "LDA": -137, "HSE06": -126, "methods_agree_on_the_sign": "yes"}}, "r²SCAN+rVV10_structure_of_the_wurtzite_phase": {"cell_A": [[9.276, 0.0, 0.0], [0.0, 10.711, 0.0], [0.0, 0.0, 9.841]], "fractional_positions": {"Al": "0.9941 0.9889 0.9990; 0.1725 0.2440 0.0048; 0.0102 0.1642 0.2516; 0.9990 0.9960 0.5037; 0.1759 0.2388 0.5089; 0.0061 0.1617 0.7517; 0.1670 0.4133 0.7444; 0.9912 0.6703 0.2420; 0.1738 0.9230 0.2466; 0.0122 0.5019 0.5030; 0.9994 0.6694 0.7456; 0.1748 0.9149 0.7422; 0.3283 0.1645 0.2457; 0.4885 0.4186 0.2484; 0.4954 0.2331 0.5147; 0.3303 0.5019 0.0040; 0.5015 0.7513 0.9801; 0.5036 0.9339 0.2402; 0.4946 0.7663 0.5052; 0.4967 0.9195 0.7592; 0.8375 0.2479 0.9953; 0.6633 0.1707 0.2499; 0.6627 0.0010 0.4999; 0.8358 0.2415 0.5077; 0.6553 0.1713 0.7519; 0.8381 0.4168 0.7437; 0.6685 0.5005 0.9926; 0.8242 0.9233 0.2463; 0.6579 0.4997 0.5096; 0.8293 0.7578 0.5039; 0.6664 0.6678 0.7510; 0.8288 0.9207 0.7609", "Li": "0.1683 0.4115 0.2532; 0.3439 0.0057 0.9855; 0.3419 0.0017 0.5037; 0.3416 0.1664 0.7513; 0.5069 0.4185 0.7516; 0.3399 0.6711 0.7370; 0.6636 0.9996 0.9972; 0.8107 0.7581 0.9967", "P": "0.0035 0.4979 0.0019; 0.1763 0.7399 0.9936; 0.1563 0.7543 0.4935; 0.4980 0.2598 0.0024; 0.3352 0.6624 0.2514; 0.3290 0.4733 0.5168; 0.8360 0.4196 0.2508; 0.6665 0.6651 0.2601", "N": "0.0007 0.9943 0.1926; 0.1640 0.2465 0.1887; 0.0019 0.1646 0.4410; 0.1820 0.4230 0.4503; 0.0026 0.9966 0.6915; 0.1558 0.2551 0.6928; 0.0044 0.1631 0.9460; 0.1511 0.4240 0.9528; 0.9751 0.5017 0.1775; 0.1827 0.7380 0.1780; 0.0121 0.6685 0.4330; 0.1499 0.8913 0.4320; 0.0033 0.5036 0.6903; 0.1552 0.7473 0.6561; 0.0240 0.6480 0.9559; 0.1490 0.8754 0.9393; 0.3317 0.9998 0.1934; 0.5024 0.2583 0.1813; 0.3364 0.1796 0.4299; 0.4803 0.4360 0.4400; 0.3330 0.9915 0.6998; 0.5093 0.2578 0.6876; 0.3533 0.1974 0.9570; 0.4979 0.4145 0.9735; 0.3348 0.5215 0.1969; 0.5021 0.7234 0.2024; 0.3134 0.6805 0.4209; 0.5142 0.9124 0.4246; 0.3282 0.4967 0.6720; 0.5138 0.7524 0.6833; 0.3183 0.6656 0.9483; 0.5016 0.9080 0.9453; 0.6711 0.0129 0.1958; 0.8318 0.2769 0.1929; 0.6695 0.1762 0.4369; 0.8427 0.4243 0.4190; 0.6688 0.0055 0.6905; 0.8374 0.2502 0.6972; 0.6532 0.2042 0.9483; 0.8564 0.4284 0.9448; 0.6796 0.5044 0.2047; 0.8071 0.7403 0.2088; 0.6635 0.6612 0.4271; 0.8340 0.9174 0.4392; 0.6862 0.5060 0.6870; 0.8366 0.7506 0.6911; 0.6537 0.6543 0.9381; 0.8366 0.9200 0.9412"}}, "notes_on_the_results": {"doubts": ["In LDA the wurtzite phase's gap is under 0.6 eV, where a functional's error in the gap can weigh heavily on the responses."]}, "run_times": ["one phase's search with PET-MAD, and its r²SCAN+rVV10 relaxations in our DFT code, 2 runs (96 atoms): 246 to 521 s each on 8 vCPUs (AMD EPYC, Intel Xeon).", "r²SCAN+rVV10 relaxations and responses to fields and strains, for 1 phase, in our DFT code (96 atoms): 4,582 s on 16 vCPUs (Intel Xeon).", "the phases relaxed again in r²SCAN, in our DFT code, with steps from PET-MAD (96 atoms): 126 s on 8 vCPUs (Intel Xeon).", "r²SCAN relaxations and responses to fields and strains, for 1 phase, in our DFT code (96 atoms): 843 s on 16 vCPUs (Intel Xeon).", "the phases relaxed again in PBEsol, in our DFT code, with steps from PET-MAD (96 atoms): 49 s on 8 vCPUs (AMD EPYC).", "PBEsol relaxations and responses to fields and strains, for 1 phase, in our DFT code (96 atoms): 80 s on 16 vCPUs (Intel Xeon).", "the phases relaxed again in LDA, in our DFT code, with steps from PET-MAD (96 atoms): 81 s on 8 vCPUs (Intel Xeon).", "LDA relaxations and responses to fields and strains, for 1 phase, in our DFT code (96 atoms): 38 s on one H100.", "HSE06 relaxations and responses to fields and strains, for 1 phase, in our DFT code (96 atoms): 11,867 s on 16 vCPUs (Intel Xeon)."]}